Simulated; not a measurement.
{"formula": "Ni2TiAl", "space_group": "Fm-3m", "property": "phonon spectrum", "method": {"name": "harmonic phonons by finite displacements in r²SCAN", "program": "The DFT code for the forces and phonopy 4.13 for the interpolation, with our own scripts for the force constants and sums", "known_error": "In our tests on crystals that r²SCAN makes metals without moments, the entropy at 298 K was typically 2% from the measured one and at worst 13% too low (13 crystals), the highest optical frequency at Γ, without any longitudinal shift, typically 4% and at worst 14% (14), and the zone's boundary wasn't tested."}, "notes": ["The force constants are from frozen waves at 6 distinct wavevectors, on a superlattice that is at least 11 Å across.", "The electrons are smeared by 0.15 eV, which weakens any anomaly that comes from the Fermi surface.", "The sums over the modes are given whether or not the crystal survives to each temperature, and leave out anharmonicity, thermal expansion and the electrons' part.", "The k-points can move a metal's low modes far: in our tests a denser mesh raised one by half in one metal, and made a large imaginary one real in another.", "An instability that the Fermi surface causes between the calculated wavevectors could be missed, as could a weak one to a uniform strain.", "The Debye temperature is that of a Debye spectrum with the same mean frequency, and can lie far from the usual one, which rests on the sound waves.", "The dispersion's lines are in the reciprocal axes of the conventional cell, and run from Γ up to the wave that doubles the primitive cell. A point with * is interpolated, which is least sure for the lowest branches, and can make a real mode imaginary."], "values": {"has_imaginary_modes": false, "highest_frequency_cm-1": 358, "optical_frequencies_at_gamma_cm-1": [108, 108, 108, 256, 256, 256, 331, 331, 331], "frequencies_at_zone_boundary_cm-1": {"L": [96, 96, 103, 103, 150, 166, 255, 255, 273, 317, 317, 317], "X": [113, 113, 149, 163, 163, 179, 203, 221, 221, 338, 338, 358]}, "dispersion_cm-1": {"(ζ, 0, 0)": {"ζ = 0": [0, 0, 0, 108, 108, 108, 256, 256, 256, 331, 331, 331], "ζ = 1/4*": [57, 57, 77, 113, 113, 116, 252, 252, 261, 322, 332, 332], "ζ = 1/2": [102, 102, 123, 123, 133, 134, 242, 242, 257, 320, 334, 334], "ζ = 3/4*": [113, 113, 145, 149, 149, 167, 222, 229, 229, 337, 337, 345], "ζ = 1": [113, 113, 149, 163, 163, 179, 203, 221, 221, 338, 338, 358]}, "(ζ, ζ, 0)": {"ζ = 0": [0, 0, 0, 108, 108, 108, 256, 256, 256, 331, 331, 331], "ζ = 1/4*": [27, 80, 111, 116, 120, 129, 248, 258, 259, 322, 324, 333], "ζ = 1/2": [51, 122, 127, 129, 141, 166, 228, 256, 265, 318, 319, 339], "ζ = 3/4*": [92, 130, 146, 149, 154, 156, 211, 235, 245, 330, 335, 352], "ζ = 1": [113, 113, 149, 163, 163, 179, 203, 221, 221, 338, 338, 358]}, "(ζ, ζ, ζ)": {"ζ = 0": [0, 0, 0, 108, 108, 108, 256, 256, 256, 331, 331, 331], "ζ = 1/8*": [32, 32, 85, 112, 112, 114, 256, 256, 256, 328, 329, 329], "ζ = 1/4*": [61, 61, 115, 115, 123, 152, 255, 255, 256, 322, 325, 325], "ζ = 3/8*": [83, 83, 111, 111, 138, 173, 254, 254, 265, 318, 319, 319], "ζ = 1/2": [96, 96, 103, 103, 150, 166, 255, 255, 273, 317, 317, 317]}}, "density_of_states": {"bin_width_cm-1": 20, "percent_of_modes": [0, 0, 1, 2, 4, 12, 12, 10, 7, 0, 2, 8, 12, 4, 0, 4, 17, 4]}, "mean_frequency_cm-1": 206, "mean_frequency_by_element_cm-1": {"Ni": 141, "Ti": 241, "Al": 301}, "debye_temperature_of_the_mean_frequency_K": 395, "widest_gap_cm-1": 43, "branch_groups": [{"branches": 6, "range_cm-1": [0, 179], "kinetic_energy_percent": {"Ni": 90}}, {"branches": 3, "range_cm-1": [203, 273], "kinetic_energy_percent": {"Ti": 74, "Al": 13, "Ni": 13}}, {"branches": 3, "range_cm-1": [316, 358], "kinetic_energy_percent": {"Al": 79, "Ti": 15}}], "zero_point_energy_meV_per_atom": 38.3, "vibrational_free_energy_meV_per_atom": {"50 K": 38, "100 K": 35, "200 K": 20, "298 K": -5, "600 K": -124, "1000 K": -341}, "vibrational_entropy_J_per_K_mol_atoms": {"50 K": 2.1, "100 K": 8.4, "200 K": 20.3, "298 K": 28.9, "600 K": 45.5, "1000 K": 58.0}, "isochoric_heat_capacity_J_per_K_mol_atoms": {"50 K": 5.2, "100 K": 13.2, "200 K": 20.5, "298 K": 22.7, "600 K": 24.4, "1000 K": 24.7}, "isochoric_specific_heat_at_298_K_J_per_g_K": 0.473, "mean_on_site_force_constant_N_per_m": {"Ni": 78, "Ti": 175, "Al": 150}, "rms_displacement_along_one_axis_at_298_K_Å": {"Ni": 0.098, "Ti": 0.072, "Al": 0.077}, "rms_displacement_along_one_axis_at_0_K_Å": {"Ni": 0.048, "Ti": 0.041, "Al": 0.048}}, "measured": ["Measured: Debye temperature 411 K (calorimetric, low-temperature specific heat).", "Measured: Debye temperature 411 K (Heusler)."], "structure": {"cell": {"a": 5.847}, "sites": [["Ni", "8c", 0.25, 0.25, 0.25], ["Ti", "4a", 0, 0, 0], ["Al", "4b", 0.5, 0.5, 0.5]], "relaxed_in": "r²SCAN", "starting_structure": "a calculated one from the Materials Project"}, "ground_state": {"method": "r²SCAN", "program": "dft", "energy_above_hull_meV_per_atom": 0, "magnetic_order": "none"}, "notes_on_the_results": {"notes": ["The zone's boundary is listed only where a wave doubles the cell. The softest mode there has 88% of its kinetic energy on Ni and 12% on Ti, and moves the atoms mostly across the wavevector. Ni moves furthest."]}, "run_times": {"this_property": ["r²SCAN single point (4 atoms, 3,456 k-points): 10 s on 4 vCPUs (AMD EPYC).", "r²SCAN single point, 11 runs: from 25 s (4 atoms, 3,456 k-points) to 2.1 min (16 atoms, 864 k-points) on 16 vCPUs (AMD EPYC), summing to 13 min.", "phonopy, phonon spectrum and thermal properties from given force constants (4 atoms): 2 s on 4 vCPUs (AMD EPYC).", "phonopy, phonon density of states from given force constants (4 atoms): 2 s on 4 vCPUs (AMD EPYC).", "phonopy, phonon dispersion from given force constants (4 atoms): 2 s on 4 vCPUs (AMD EPYC).", "Together these used 3.5 vCPU-hours."]}}